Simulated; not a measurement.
{"formula": "Na3MoO3F3", "space_group": "R3", "property": "refractive index and optical absorption", "method": {"name": "r²SCAN by independent particles, moved to HSE06's gap, without excitons, local fields, phonons or spin–orbit coupling", "program": "dft", "known_error": "In our tests on 54 crystals with direct gaps over 1.2 eV, it missed the refractive index measured below the gap by 3% on average, while Abbe numbers were about a quarter too high, and absorption near the edge was often only half the measured."}, "notes": ["The onsets share the error of HSE06's gap. In our tests on 35 oxides of early transition metals to which it gave over 4 eV, HSE06's gap was always wider than the measured one, mostly an edge of absorption, by 1.0 eV on average.", "Coordinates of k are in the reciprocal axes of the conventional cell.", "The remaining notes are on the crystal's structure and ground state.", "In a wide-gap oxide of Ti, V, Nb, Ta, Mo or W, the gap in r²SCAN is typically 0 to 15% below the measured edge of absorption, by our tests."], "structure": {"cell": {"a": 5.591, "c": 14.544}, "sites": [["Na", "3a", 0, 0, 0], ["Na", "3a", 0, 0, 0.2187], ["Na", "3a", 0, 0, 0.502], ["Mo", "3a", 0, 0, 0.7279], ["O", "9b", 0.029, 0.4064, 0.4448], ["F", "9b", 0.0796, 0.6916, 0.291]], "relaxed_in": "r²SCAN", "starting_structure": "a measured one from the Crystallography Open Database"}, "values": {"refractive_index_at_long_wavelengths": 1.69, "electronic_permittivity": 2.84, "refractive_index_at_589_nm": 1.72, "refractive_index_at_589_nm_by_polarisation": {"across c": 1.78, "along c": 1.58}, "birefringence_at_long_wavelengths": 0.182, "birefringence_at_589_nm": 0.203, "abbe_number": 31, "onset_of_direct_absorption_at_1_per_μm_eV": 5.75, "onset_above_band_gap_eV": 0.16, "onset_of_direct_absorption_at_10_per_μm_eV": 5.79, "direct_absorption_at_589_nm_per_μm": 0, "efficiency_of_an_ideal_solar_cell_0.5_μm_thick_by_direct_absorption_percent": 0.0}, "ground_state": {"method": "r²SCAN", "program": "dft", "energy_above_hull_meV_per_atom": 0, "magnetic_order": "none"}, "notes_on_the_results": {"notes": ["Every transition is moved up by 1.14 eV, which makes the least direct gap 5.75 eV, as in HSE06. The band gap in HSE06 is 5.59 eV, and without phonons nothing is absorbed between the two.", "The transition across r²SCAN's least direct gap, at a point near k = (0, 0, 1.25), is weak: its Kane energy 2|p|²/m is 0.82 eV, as a mean over polarisations (1.2 across c and 0.00 along c). That is summed over the 2 transitions within about 0.03 eV of the lowest. The first transition at that point whose mean Kane energy is 1 eV or more lies 0.52 eV higher. But absorption is strong just above that gap, so the transition across the least direct gap doesn't describe the edge.", "Some polarisation reaches 1 per μm at 5.75 eV, and at 5.92 eV all of them do, a spread of 0.17 eV. By axis, it is first reached at 5.75 eV across c and 5.92 eV along c.", "Up to 13 eV, the mean ε₂, smoothed, has peaks of 8.5 at 6.1 eV, 4.1 at 7.5 eV and 5.5 at 10.5 eV."]}, "run_times": {"this_property": ["HSE06 single point with band energies (10 atoms, 50 k-points, bands at 4 k-points): 11 s on 16 vCPUs (AMD EPYC).", "r²SCAN single point with independent-particle optics, 2 runs (10 atoms, 5×5×5 k-mesh): 10 s (1 k-point for the optics, 24 empty bands) and 6.1 min (35 empty bands) on 4 vCPUs (AMD EPYC).", "Together these used 28 vCPU-minutes."]}}